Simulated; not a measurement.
{"formula": "MgAgAu", "space_group": "Imm2", "property": "electric field gradients and quadrupole couplings", "method": {"name": "r²SCAN", "program": "dft", "known_error": "These runs use's own PAW data, which differ from the ground state's."}, "notes": ["The gradients are for atoms at rest. Vzz is the tensor's principal value of largest size. A coupling is the size of eQVzz/h, for the isotope's tabulated quadrupole moment Q (Stone, IAEA, INDC(NDS)-0833, 2021).", "Spin–orbit coupling is left out, which can move the gradients at and beside Au. In our tests it moved some heavy elements' by next to nothing, and Bi's in Bi₂Se₃ by over half."], "caution": "Some of these results are doubtful; see the notes after them.", "structure": {"cell": {"a": 3.246, "b": 3.608, "c": 8.999}, "sites": [["Mg", "2a", 0, 0, 0], ["Ag", "2a", 0, 0, 0.3311], ["Au", "2a", 0, 0, 0.6564]], "relaxed_in": "r²SCAN", "starting_structure": "a calculated one from the Alexandria database"}, "values": {"sites": {"Mg": {"Vzz_1e21_V_per_m2": 0.28, "asymmetry": 0.27, "isotope": "25Mg", "quadrupole_coupling_size_MHz": 1.35, "highest_NQR_line_MHz": 0.399}, "Ag": {"Vzz_1e21_V_per_m2": -3.2, "asymmetry": 0.22}, "Au": {"Vzz_1e21_V_per_m2": -9.21, "asymmetry": 0.34, "Vzz_axis": "along c (along its bonds to Ag and Mg)", "isotope": "197Au", "quadrupole_coupling_size_MHz": 122, "highest_NQR_line_MHz": 62.1}}}, "ground_state": {"method": "r²SCAN", "program": "dft", "energy_above_hull_meV_per_atom": 72, "magnetic_order": "none"}, "notes_on_the_results": {"notes": ["By Löwdin's projections in the DFT code, Au's d orbitals hold 9.83 electrons, and dxy + dx²−y² − (dxz + dyz)/2 − dz² is +0.01, with z along the axis of Vzz. These counts move charge from anions to cations, so they compare only between sites with like neighbours, and to about 0.03 electron. A positive imbalance makes Vzz more positive, but uneven p orbitals, which aren't counted, often outweigh it.", "The gradient at Au is less sure than the known error says. Those of linear gold(I) were 11 to 38% too small, and those of square-planar gold(III) up to 1.9 mm/s off, most of all where the measured one is near zero.", "At Mg and Ag, a coarser mesh of k-points may change the gradient by up to a quarter, or by 0.04 × 10²¹ V/m² where it is small.", "The remaining notes are on the crystal's structure and ground state.", "Another structure of this formula, one from Alexandria in space group Cmcm, lies 34 meV per atom below the crystal."]}, "run_times": {"this_property": ["r²SCAN single point with electric field gradients (3 atoms, 19,773 k-points): 4.9 min on 4 vCPUs (Intel Xeon).", "r²SCAN single point with electric field gradients on a coarser k-mesh as a check (3 atoms, 8,232 k-points): 35 s on 4 vCPUs (Intel Xeon).", "r²SCAN single point (3 atoms, 3,969 k-points): 49 s on 4 vCPUs (Intel Xeon).", "Together these used 25 vCPU-minutes."]}}